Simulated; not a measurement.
{"formula": "ZnC2O4·4H2O", "space_group": "P3_121", "property": "orbital make-up of the electronic states", "method": {"name": "r²SCAN+rVV10, with Löwdin's projections of the states", "program": "our DFT code", "known_error": "In our tests on 61 crystals, our DFT code and VASP agreed within 0.05 eV on a centre and 1 point on a share nine times in ten, but another choice of orbitals often changes a share by 10 to 60% of itself, and typically moves a centre by 0.1 eV, or by 0.3 for an early metal's d and 0.7 for a metal's p."}, "notes": ["Our DFT code projects the states on free atoms' orbitals, made orthogonal by Löwdin's method, and our own script averages over energy, so counts and shares are approximate.", "A shell's centre is the mean energy of the middle 80% of its filled states, over all its element's atoms, and its marks are the means around their 10% and 90% points. Its count includes its share of the bonds, so a formally empty shell has one too.", "In our tests against measurement (in arXiv:1505.05245 and arXiv:2007.11150), r²SCAN put the d states of Zn and Cd 1.6 to 3.2 eV too high.", "Energies are from the valence-band top, and states are counted down to −12 eV, or −17 for Zn 3d. A shell may have gaps between its marks, so its centre is a mean and needn't be a level. Weight in a distant band can pull a mark far out, and the centre too.", "The shares of the highest filled and the lowest empty state are means over any states that are degenerate with them. Those within 0.3 eV can differ, since a flatter band nearby can outweigh that state.", "The rest of the states lies in shells that aren't named, such as most elements' outer s, or in no orbital, as between the atoms. Most metals' empty p shells aren't projected on, so their neighbours' counts and shares take in part of that weight.", "The remaining notes are on the crystal's structure and ground state.", "The gap in r²SCAN+rVV10 is typically 20 to 30% too narrow, by our tests."], "caution": "Some of these results are doubtful; see the notes after them.", "values": {"filled_shells": {"Zn 3d": {"electrons_per_atom": 10.0, "centre_eV": -3.58, "lower_mark_eV": -5.3, "upper_mark_eV": -1.4}, "H 1s": {"electrons_per_atom": 0.4, "centre_eV": -7.08, "lower_mark_eV": -7.9, "upper_mark_eV": -4.0}, "C 2p": {"electrons_per_atom": 1.9, "centre_eV": -6.5, "lower_mark_eV": -10.8, "upper_mark_eV": -2.7}, "O 2p": {"electrons_per_atom": 4.9, "centre_eV": -3.75, "lower_mark_eV": -7.6, "upper_mark_eV": -1.0}}, "shares_within_0.3_eV_of_the_valence_band_top_percent": {"O 2p": 78, "Zn 3d": 18, "C 2p": 1, "the rest": 3}, "shares_within_0.3_eV_of_the_conduction_band_bottom_percent": {"O 2p": 48, "C 2p": 46, "H 1s": 2, "the rest": 4}, "shares_of_the_highest_filled_state_percent": {"O 2p": 79, "Zn 3d": 20, "the rest": 1}, "shares_of_the_lowest_empty_state_percent": {"O 2p": 48, "C 2p": 45, "H 1s": 2, "the rest": 5}}, "structure": {"cell": {"a": 7.239, "c": 11.733}, "sites": [["Zn", "3a", 0.3029, 0, "1/3"], ["H", "6c", 0.0159, 0.4719, 0.2887], ["H", "6c", 0.0094, 0.2547, 0.2882], ["H", "6c", 0.1391, 0.5217, 0.8556], ["H", "6c", 0.2027, 0.6952, 0.754], ["C", "3b", 0.7483, 0, "5/6"], ["C", "3b", 0.9632, 0, "5/6"], ["O", "6c", -0.0658, 0.3256, 0.3178], ["O", "6c", 0.0241, 0.8919, 0.4365], ["O", "6c", 0.1245, 0.7305, 0.2343], ["O", "6c", 0.1096, 0.5459, 0.7781]], "relaxed_in": "r²SCAN+rVV10", "starting_structure": "a measured one from the Crystallography Open Database"}, "ground_state": {"method": "r²SCAN+rVV10", "program": "our DFT code", "energy_above_hull_meV_per_atom": 41, "magnetic_order": "none"}, "notes_on_the_results": {"notes": ["What a shell has below the lowest energy that is counted, as in the 2s bands of N, O and F, is left out, so its count can be short. That limit may run through a band here, so the marks and centres of C 2p may depend on it.", "The remaining notes are on the crystal's structure and ground state.", "The crystal's relaxation moved far from the starting structure.", "Its volume ends 8% smaller than in the measured structure from which it began. The calculation leaves out thermal and zero-point expansion."]}, "run_times": {"this_property": ["Our DFT code, r²SCAN+rVV10 single point with density of states (57 atoms, 48 k-points, 405-point k-mesh for the density of states): 72 s on 16 vCPUs (AMD EPYC)."]}}